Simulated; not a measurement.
{"formula": "Y5Ru2Rh", "space_group": "I4/mcm", "property": "plasma frequency and Fermi velocity", "method": {"name": "r²SCAN", "program": "The DFT code and BoltzTraP2 26.3.1", "known_error": "In our tests on 28 metals, its plasma frequencies missed the measured ones by 13% in the median and were mostly too high, most of all in the magnets Fe and FeSn, at 1.7 and 2.6 times the measured."}, "notes": ["BoltzTraP2 interpolated the bands from 380 irreducible k-points. The sums over the Fermi surface are at 300 K, without spin–orbit coupling. The plasma frequency is Drude's, unscreened. All electrons are taken to have one mean free path λ, which isn't calculated. Correlations that make electrons heavier are left out."], "values": {"plasma_frequency_eV": 1.88, "rms_fermi_velocity_1e5_m_per_s": 2.48, "resistivity_times_mean_free_path_1e-16_ohm_m2": 37.3, "lowest_plasma_frequency_eV": 1.78, "highest_plasma_frequency_eV": 1.92, "resistivity_times_mean_free_path_along_best_axis_1e-16_ohm_m2": 36.4, "resistivity_times_mean_free_path_along_worst_axis_1e-16_ohm_m2": 37.8}, "structure": {"cell": {"a": 7.282, "c": 14.311}, "sites": [["Y", "4c", 0, 0, 0], ["Y", "16l", 0.1775, 0.6775, 0.1425], ["Ru", "8h", 0.3799, 0.8799, 0], ["Rh", "4a", 0, 0, 0.25]], "relaxed_in": "r²SCAN", "starting_structure": "a calculated one from the Alexandria database"}, "ground_state": {"method": "r²SCAN", "program": "dft", "energy_above_hull_meV_per_atom": 42, "magnetic_order": "none"}, "notes_on_the_results": {"notes": ["The plasma frequency is 1.92 eV in the ab plane and 1.78 along c, with a root mean square of 1.88. On their own k-mesh, these sums have 0.52 states per eV and atom at the Fermi level.", "The resistivity times λ is 37.8 × 10⁻¹⁶ Ω m² in the ab plane and 36.4 along c, with a harmonic mean of 37.3."]}, "run_times": {"this_property": ["r²SCAN single point with band energies, 7 runs (16 atoms, 147 k-points): from 10 s (bands at 66 k-points) to 54 s (bands at 320 k-points) on 16 vCPUs, summing to 4.0 min.", "BoltzTraP2, band interpolation and Boltzmann transport, 4 runs (16 atoms, 9 bands): from 4 s (27 irreducible k-points) to 5 s (380 irreducible k-points) on 4 vCPUs (AMD EPYC), summing to 18 s.", "Together these used 64 vCPU-minutes."]}}